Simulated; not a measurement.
{"formula": "HfBr3", "space_group": "P6_3/mcm", "property": "relaxed structure and formation energy", "method": {"name": "r²SCAN+rVV10", "program": "dft", "known_error": "On crystals of molecules or chains in our tests, it missed measured formation enthalpies by 0.07 eV per atom and volumes by 3% on average. Its competing phases and elements may have used any of our builds. Put on one zero, their energies agreed within 0.13 meV per atom in nine of ten, but about one magnetic run in fifty ended in another state."}, "notes": ["A learned potential took the relaxation's first steps, and DFT finished it. No distortion of lower symmetry was looked for, except any that an order of spins or orbitals brings, so the crystal may be unstable against one.", "The values with spin–orbit coupling rest on a further run, with no atom moved. All the others leave it out.", "The hull is built from a list of measured and predicted phases of these elements, in the same method. Most of those were relaxed by a learned potential and then loosely by DFT, which in a few left the potential's cell as it was.", "In our tests the cohesive energies of 22 transition metals missed by 0.4 eV per atom on average, and a compound carries its elements' errors in proportion.", "The states at the Fermi level are averaged over about 0.1 eV.", "The formation energy is relative to hcp Hf and solid Br₂."], "caution": "Some of these results are doubtful; see the notes after them.", "values": {"formation_energy_eV_per_atom": -1.484, "energy_above_hull_meV_per_atom": 8, "cohesive_energy_eV_per_atom": 4.27, "band_gap_eV": 0.0, "states_at_fermi_level_per_eV_per_atom": 0.24, "unenhanced_sommerfeld_coefficient_mJ_per_K2_per_mol_of_atoms": 0.56, "density_g_per_cm3": 5.82, "volume_Å3_per_atom": 29.85, "magnetic_order": "none", "formation_energy_with_spin_orbit_eV_per_atom": -1.48, "band_gap_with_spin_orbit_eV": 0.0, "states_at_fermi_level_with_spin_orbit_per_eV_per_atom": 0.27, "dimensions_of_bonding": 1, "is_polar": false, "nearest_neighbours_Å": {"Hf–Br": 2.67}, "neighbours": {"Hf": "6 Br at 2.67 Å and 2 Hf at 3.04 Å [HfBr₆ octahedron]", "Br": "2 Hf at 2.67 Å (70° apart)"}, "lowest_mixture_of_other_formulas": [{"formula": "HfBr4", "space_group": "P2/c", "share_of_atoms": 0.833, "formation_energy_eV_per_atom": -1.57, "structure_is_by_analogy": true}, {"formula": "HfBr", "space_group": "R-3m", "share_of_atoms": 0.167, "formation_energy_eV_per_atom": -1.107, "structure_is_by_analogy": true}], "energy_above_that_mixture_meV_per_atom": 8}, "structure": {"cell": {"a": 6.729, "c": 6.089}, "sites": [["Hf", "2b", 0, 0, 0], ["Br", "6g", 0.3258, 0, 0.25]], "relaxed_in": "r²SCAN+rVV10", "before_relaxation": {"source": "a calculated one from the Alexandria database", "space_group": "P6_3/mcm", "cell": {"a": 7.365, "c": 6.174}, "sites": [["Hf", "2b", 0, 0, 0], ["Br", "6g", 0.2982, 0, 0.25]]}}, "notes_on_the_results": {"notes": ["Through its 6 Br, Hf shares faces with 2 Hf.", "The strongest bonds, judged by their lengths, form chains, and the shortest contact between those is Br–Br at 3.84 Å.", "Learned potentials relaxed some other structures of this formula and put them higher, and DFT didn't calculate them, so one may still be lower.", "Weak moments appear on a coarse mesh of k-points, but the finest leaves only a net 0.14 μB in its cell of 8 atoms, which counts as a trace.", "It has no gap, as the valence and conduction bands overlap, by at least 0.22 eV.", "With spin–orbit coupling it has no gap, as the valence and conduction bands overlap by at least 0.19 eV. Without it there is none, as they overlap by at least 0.22 eV. The two overlaps come from different k-points, so a change in them needn't all be the coupling's."]}, "run_times": {"relaxation_and_ground_state": ["The learned potential PET-MAD, first guess at the structure, which DFT may not use (8 atoms): 10 s on 4 vCPUs (Intel Xeon).", "r²SCAN+rVV10 single point, 10 runs (8 atoms): from 7 s (5×5×5 k-mesh, light settings) to 18 s (5×5×5 k-mesh, spin-polarised, light settings) on 4 vCPUs (Intel Xeon), summing to 2.2 min.", "r²SCAN+rVV10 single point, 4 runs (16 atoms, spin-polarised, light settings): from 6 s (75 k-points) to 24 s (108 k-points) on 16 vCPUs, summing to 45 s.", "r²SCAN+rVV10 relaxation, 3 runs (8 atoms, spin-polarised): from 11 s to 22 s (both of those: 8×8×8 k-mesh, 5 steps) on 16 vCPUs, summing to 55 s.", "r²SCAN+rVV10 single point with band energies, 2 runs (8 atoms, 252 k-points): 4 s (bands at 102 k-points) and 5 s (bands at 263 k-points) on 16 vCPUs (AMD EPYC).", "r²SCAN+rVV10 single point with band energies, 2 runs (8 atoms, 252 k-points): 13 s (bands at 20 k-points) and 15 s (bands at 10 k-points) on 4 vCPUs (Intel Xeon).", "r²SCAN+rVV10 single point with density of states (8 atoms, 5×5×5 k-mesh, 10×10×10 k-mesh for the density of states): 13 s on 16 vCPUs (Intel Xeon).", "r²SCAN+rVV10+SOC single point with density of states (8 atoms, 5×5×5 k-mesh, 10×10×10 k-mesh for the density of states): 12 s on 16 vCPUs (AMD EPYC).", "r²SCAN+rVV10+SOC single point with band energies (8 atoms, 5×5×5 k-mesh, bands at 9 k-points): 10 s on 16 vCPUs (Intel Xeon).", "Together these used 50 vCPU-minutes."]}}